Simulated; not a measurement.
{"material": "amorphous SiO₂/largely crystalline HfO₂ with an oxide layer of 50% Ba and 50% Li", "family": "dipole layers between amorphous silica and largely crystalline hafnia", "design": {"dopant": "Li", "codopant": "Ba", "share": 50}, "added_cations_1e14_per_cm2": {"Ba": 3.63, "Li": 3.63}, "method": "Learned potentials made this structure. NEP89 quenched the two films, and PET-MAD relaxed them, and then, with every mass set to 25 u, melted the middle of the stack at 5000 K, held it at 3200 K for 4.5 ps, cooled it to 1400 K in 9 ps and then to 100 K, and relaxed it. r²SCAN at 500 eV (PAW, Γ point, dipole correction) then relaxed it for up to 12 steps, towards 0.12 eV/Å. Atoms tagged 0 stayed where the potentials put them, and those tagged 2 moved as one body. The undoped stacks' and crystalline oxides' values were calculated beforehand in the DFT code, with the same PAW files. A threshold shift is the vacuum step of a blank, which is the same stack with a layer of HfO₂, less this stack's.", "check_against_measurements": "This method missed its check: for six elements, differences between mean shifts were 0.32 V off, where 0.25 was allowed and predicting no change gives 0.44. That supports a large change's direction, and not its size. The other quantities are unchecked. No measured shift was compared for Ba. No measured shift was compared for Li.", "limits": "There is no silicon channel, gate metal or fixed charge, and the layer was put at the interface by hand. The potentials have no explicit long-range electrostatics. PET-MAD's energies favour large dipoles more than r²SCAN's do, so it probably exaggerates differences between layers. The slab's free faces can set its gap. The melt's height is fixed by an assumed volume for each oxide, which the added thickness mostly repeats.", "note": "This is one small glass. Its step scatters from glass to glass by 0.6 to 1.2 V, depending on the layer, so only the mean of many is a prediction. A state's shares are as the DFT code divides it among the atoms, and another division would give other shares.", "zero_of_the_shifts": "The blank only adds HfO₂ to HfO₂, which should shift nothing, yet its vacuum step lies 0.26 ± 0.05 V from that of the stack with no layer, for an unknown cause. So the zero of these shifts is unsure by about that much, and those from the blank were mostly more negative than the measured ones.", "threshold_shift_of_all_cells_V": {"mean": -1.158, "standard_error": 0.077, "cells": 126, "mean_from_the_stack_with_no_layer": -0.893}, "r2SCAN": {"vacuum_step_hafnia_less_silica_eV": -1.054, "slab_gap_eV": 3.477, "highest_filled_state_shares": {"O": 0.93, "Si": 0.0, "Hf": 0.03, "Li": 0.01, "Ba": 0.02}, "lowest_empty_state_shares": {"O": 0.43, "Si": 0.0, "Hf": 0.56, "Li": 0.0, "Ba": 0.0}, "threshold_shift_V": -0.374, "largest_force_left_eV_per_angstrom": 0.183, "dopants": {"Ba": {"effective_coordination_number": 4.97, "oxygen_bond_angstrom": 2.626, "share_of_its_oxygens_on_Si": 0.61, "share_of_its_oxygens_on_Hf": 0.5}, "Li": {"effective_coordination_number": 3.11, "oxygen_bond_angstrom": 1.917, "share_of_its_oxygens_on_Si": 0.69, "share_of_its_oxygens_on_Hf": 0.38}}, "Si_O_Si_bridges": 43, "oxygens_on_one_Si": 10, "O_O_bonds": 0}, "structure_from_the_learned_potentials": {"cell_angstrom": [10.5, 10.5, 29.0], "elements": "O Si Si Si O O O Si O O O Si Si O Si O Si Si Si O Si O O Si O O O Si Si O O O O O Si O O Si O O Si O O O O Si O O Si O O O O Si O Si O O O Si Si O O Si O O O O O O O O O O O O O O O Hf O O O Hf O O O Hf O O Hf O Hf O O O O Hf O O O Hf O O Hf O O Hf Hf Hf O O O Hf O Hf O O O O O Hf Hf Hf Hf O O O Hf Hf O O Hf O O O Hf Hf Hf O Hf O O O Li Ba Li O O O Li Ba Ba O Ba O Li O", "tags": "00111100000110111001000110100110001110100111110011010100111110001101111012212111111212121221211121122221122121122121221212122111122212221121222111111111111111", "positions_angstrom": [[3.377, 3.662, 6.095], [4.443, 4.417, 7.079], [7.302, 6.74, 9.16], [6.075, 9.46, 15.14], [1.333, 5.268, 11.659], [3.044, 7.633, 12.428], [4.053, 10.207, 8.544], [3.452, 9.07, 7.541], [10.32, 10.194, 5.908], [0.429, 7.787, 7.192], [9.6, 4.135, 7.406], [4.001, 7.131, 11.301], [4.085, 9.932, 10.221], [0.727, 4.237, 5.451], [6.166, 5.171, 11.601], [2.577, 10.044, 10.851], [0.505, 6.64, 11.61], [1.226, 7.245, 8.54], [0.24, 4.218, 8.525], [7.327, 4.842, 12.723], [5.361, 7.169, 7.023], [0.87, 9.965, 8.363], [9.397, 2.346, 5.418], [8.723, 9.26, 10.461], [0.619, 1.082, 10.369], [4.699, 8.564, 6.636], [7.411, 1.602, 12.32], [9.644, 3.925, 5.819], [10.428, 0.563, 9.038], [0.672, 7.159, 13.189], [8.95, 10.438, 9.38], [4.219, 6.012, 6.956], [7.773, 5.666, 8.051], [6.551, 6.678, 6.031], [1.042, 10.368, 11.404], [5.125, 4.007, 11.15], [10.401, 3.718, 9.997], [0.819, 9.331, 6.863], [6.109, 10.231, 13.575], [2.749, 7.837, 8.378], [1.814, 3.294, 6.298], [8.347, 7.896, 9.631], [5.09, 10.484, 15.993], [5.28, 6.428, 12.177], [6.979, 5.762, 10.376], [0.14, 6.594, 14.64], [6.019, 4.172, 6.686], [0.948, 5.666, 8.636], [6.531, 0.307, 12.063], [5.143, 0.357, 11.109], [9.992, 1.498, 7.785], [10.14, 9.363, 11.326], [1.41, 1.772, 5.887], [3.788, 4.285, 10.172], [2.364, 9.515, 6.412], [7.235, 5.285, 6.541], [9.394, 5.562, 14.291], [2.545, 3.375, 10.694], [0.876, 7.482, 10.206], [0.998, 3.71, 11.288], [8.487, 6.054, 12.988], [4.112, 3.984, 8.603], [5.928, 7.349, 8.551], [10.37, 1.303, 6.204], [9.411, 6.206, 11.643], [1.117, 0.185, 12.93], [1.483, 3.366, 7.896], [7.462, 9.586, 11.433], [4.609, 8.416, 10.502], [0.217, 2.939, 12.401], [3.6, 5.908, 10.296], [8.346, 4.826, 5.425], [1.232, 0.098, 16.084], [3.341, 5.366, 21.765], [10.34, 0.115, 21.762], [8.263, 9.201, 19.036], [6.839, 7.893, 21.575], [5.068, 3.925, 19.308], [3.391, 1.59, 17.786], [3.38, 7.823, 19.358], [5.094, 6.708, 19.93], [1.829, 1.406, 19.939], [2.552, 8.178, 15.523], [10.341, 3.892, 23.15], [0.004, 9.84, 18.306], [8.589, 2.598, 23.522], [8.396, 1.4, 19.845], [1.59, 1.229, 22.044], [7.852, 7.424, 13.436], [5.089, 7.851, 23.53], [3.341, 3.891, 23.147], [5.183, 9.086, 18.942], [5.092, 1.228, 22.044], [10.106, 7.972, 15.356], [1.572, 6.917, 19.841], [6.684, 1.296, 17.888], [3.339, 2.64, 21.561], [8.514, 5.24, 18.462], [5.069, 1.399, 19.895], [1.594, 5.038, 23.581], [3.34, 0.113, 21.759], [8.59, 6.484, 22.062], [1.589, 2.598, 23.515], [8.362, 4.056, 19.94], [1.373, 5.607, 17.776], [8.59, 10.295, 23.578], [10.341, 5.368, 21.769], [6.779, 7.935, 19.449], [10.339, 9.148, 23.157], [1.434, 0.824, 18.01], [10.215, 4.597, 17.855], [5.09, 2.597, 23.516], [10.333, 2.643, 21.563], [1.124, 8.707, 16.586], [5.091, 5.037, 23.58], [10.097, 8.248, 19.495], [10.331, 7.895, 21.576], [8.588, 7.852, 23.537], [2.285, 4.105, 18.651], [6.839, 2.641, 21.562], [3.44, 6.483, 17.837], [8.59, 1.231, 22.047], [6.865, 2.725, 19.45], [5.092, 6.48, 22.058], [6.842, 3.89, 23.15], [7.109, 4.009, 17.724], [2.522, 9.321, 18.296], [1.161, 5.837, 15.689], [4.956, 0.33, 17.98], [3.34, 9.146, 23.154], [6.842, 5.366, 21.767], [1.591, 10.293, 23.575], [8.759, 0.613, 17.89], [5.089, 10.293, 23.576], [1.588, 7.852, 23.529], [8.592, 5.039, 23.582], [5.246, 5.318, 17.861], [3.38, 2.757, 19.516], [6.84, 9.146, 23.156], [8.651, 1.291, 16.076], [1.59, 6.481, 22.058], [6.841, 0.113, 21.762], [3.338, 7.891, 21.573], [8.636, 6.797, 19.904], [9.989, 2.851, 19.691], [6.839, 2.798, 15.346], [8.942, 2.671, 11.876], [6.893, 6.61, 17.916], [7.49, 9.32, 15.845], [5.336, 8.105, 14.743], [6.191, 7.93, 13.046], [3.635, 6.164, 14.535], [9.372, 10.389, 14.094], [4.981, 4.606, 16.132], [3.219, 9.938, 13.936], [10.317, 1.873, 18.075], [8.104, 7.681, 15.317], [0.061, 7.252, 17.865]]}, "structure_after_r2SCAN": {"cell_angstrom": [10.5, 10.5, 29.0], "elements": "O Si Si Si O O O Si O O O Si Si O Si O Si Si Si O Si O O Si O O O Si Si O O O O O Si O O Si O O Si O O O O Si O O Si O O O O Si O Si O O O Si Si O O Si O O O O O O O O O O O O O O O Hf O O O Hf O O O Hf O O Hf O Hf O O O O Hf O O O Hf O O Hf O O Hf Hf Hf O O O Hf O Hf O O O O O Hf Hf Hf Hf O O O Hf Hf O O Hf O O O Hf Hf Hf O Hf O O O Li Ba Li O O O Li Ba Ba O Ba O Li O", "tags": "00111100000110111001000110100110001110100111110011010100111110001101111012212111111212121221211121122221122121122121221212122111122212221121222111111111111111", "positions_angstrom": [[3.377, 3.662, 6.095], [4.443, 4.417, 7.079], [7.286, 6.734, 9.173], [6.134, 10.209, 14.865], [1.326, 5.356, 11.594], [2.892, 7.71, 12.213], [4.053, 10.207, 8.544], [3.452, 9.07, 7.541], [10.32, 10.194, 5.908], [0.429, 7.787, 7.192], [9.6, 4.135, 7.406], [3.967, 7.201, 11.218], [4.072, 9.998, 10.204], [0.727, 4.237, 5.451], [6.106, 5.26, 11.637], [2.558, 10.101, 10.831], [0.456, 6.709, 11.544], [1.226, 7.245, 8.54], [0.24, 4.218, 8.525], [7.246, 4.959, 12.783], [5.361, 7.169, 7.023], [0.87, 9.965, 8.363], [9.397, 2.346, 5.418], [8.653, 9.317, 10.467], [0.574, 1.08, 10.391], [4.699, 8.564, 6.636], [7.546, 1.902, 11.553], [9.644, 3.925, 5.819], [10.428, 0.563, 9.038], [0.605, 7.335, 13.042], [8.94, 10.428, 9.333], [4.219, 6.012, 6.956], [7.773, 5.666, 8.051], [6.551, 6.678, 6.031], [0.985, 10.31, 11.387], [5.072, 4.072, 11.212], [10.4, 3.726, 10.003], [0.819, 9.331, 6.863], [6.296, 11.165, 13.441], [2.749, 7.837, 8.378], [1.814, 3.294, 6.298], [8.265, 7.919, 9.699], [5.036, 11.099, 15.75], [5.218, 6.539, 12.149], [6.936, 5.738, 10.372], [0.014, 6.983, 14.51], [6.019, 4.172, 6.686], [0.948, 5.666, 8.636], [6.596, 0.676, 11.791], [5.094, 0.516, 11.025], [9.992, 1.498, 7.785], [10.084, 9.358, 11.288], [1.41, 1.772, 5.887], [3.798, 4.338, 10.161], [2.364, 9.515, 6.412], [7.235, 5.285, 6.541], [9.339, 5.844, 14.269], [2.549, 3.428, 10.699], [0.797, 7.531, 10.134], [1.029, 3.801, 11.279], [8.43, 6.178, 12.932], [4.112, 3.984, 8.603], [5.928, 7.349, 8.551], [10.37, 1.303, 6.204], [9.388, 6.16, 11.594], [1.041, 0.169, 12.9], [1.483, 3.366, 7.896], [7.377, 9.75, 11.409], [4.656, 8.509, 10.51], [0.23, 3.029, 12.388], [3.625, 5.96, 10.207], [8.346, 4.826, 5.425], [0.873, 0.756, 15.833], [2.992, 5.925, 21.514], [9.99, 0.674, 21.511], [7.91, 9.756, 18.765], [6.49, 8.452, 21.324], [4.738, 4.462, 19.191], [3.067, 2.144, 17.524], [3.046, 8.431, 19.123], [4.746, 7.268, 19.694], [1.485, 1.963, 19.699], [2.45, 8.977, 15.315], [9.992, 4.451, 22.899], [-0.351, 10.448, 18.04], [8.24, 3.157, 23.271], [8.066, 1.944, 19.59], [1.241, 1.787, 21.793], [7.765, 7.571, 13.194], [4.74, 8.409, 23.279], [2.992, 4.449, 22.896], [4.845, 9.638, 18.679], [4.743, 1.786, 21.793], [9.981, 8.422, 15.048], [1.252, 7.453, 19.601], [6.334, 1.867, 17.672], [2.99, 3.198, 21.31], [8.149, 5.797, 18.209], [4.72, 1.908, 19.64], [1.245, 5.597, 23.33], [2.991, 0.671, 21.508], [8.241, 7.043, 21.811], [1.24, 3.157, 23.264], [8.042, 4.61, 19.686], [1.083, 6.21, 17.644], [8.241, 10.854, 23.327], [9.992, 5.927, 21.518], [6.444, 8.493, 19.197], [9.99, 9.706, 22.906], [1.061, 1.428, 17.775], [9.881, 5.27, 17.597], [4.741, 3.156, 23.265], [9.984, 3.202, 21.312], [0.886, 9.339, 16.26], [4.742, 5.596, 23.329], [9.75, 8.841, 19.211], [9.982, 8.454, 21.324], [8.238, 8.41, 23.286], [1.997, 4.681, 18.467], [6.49, 3.2, 21.311], [3.128, 7.114, 17.616], [8.24, 1.79, 21.796], [6.538, 3.278, 19.221], [4.743, 7.038, 21.807], [6.492, 4.449, 22.899], [6.711, 4.575, 17.525], [2.187, 9.919, 18.06], [1.092, 6.406, 15.588], [4.618, 0.882, 17.735], [2.991, 9.705, 22.902], [6.493, 5.925, 21.516], [1.242, 10.852, 23.324], [8.392, 1.183, 17.586], [4.74, 10.852, 23.325], [1.238, 8.41, 23.278], [8.243, 5.598, 23.331], [4.869, 5.857, 17.755], [3.055, 3.285, 19.276], [6.491, 9.704, 22.905], [8.266, 2.119, 15.889], [1.241, 7.04, 21.807], [6.492, 0.672, 21.511], [2.989, 8.45, 21.322], [8.302, 7.363, 19.631], [9.598, 3.378, 19.465], [6.293, 3.356, 15.22], [9.02, 2.926, 11.176], [6.505, 7.165, 17.684], [7.5, 10.016, 15.672], [5.403, 8.912, 14.272], [6.23, 8.275, 12.661], [3.561, 6.92, 14.533], [9.485, 11.79, 13.89], [4.526, 5.111, 16.05], [3.299, 10.658, 13.705], [9.961, 2.474, 17.829], [8.107, 8.429, 14.849], [-0.159, 7.926, 17.599]]}, "run_times": ["melt and quench of 2 cells with the learned potential PET-MAD, 64 runs (158 atoms): 1,966 to 4,964 s each on 4 vCPUs (AMD EPYC, Intel Xeon).", "r²SCAN relaxation, 126 runs (158 atoms): 101 to 1,729 s each on 16 vCPUs (AMD EPYC, Intel Xeon).", "HSE06 single point, 4 runs (158 atoms): 410 to 620 s each on 16 vCPUs (AMD EPYC)."]}